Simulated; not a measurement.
{"formula": "CaAgGa2Al2", "space_group": "P-3m1", "property": "Bader charges", "method": {"name": "r²SCAN, with Bader's analysis of the density", "program": "our DFT code", "known_error": "In our tests on over 100 crystals, our DFT code's and VASP's mean charges of an element differed by 0.01 e in the median, and by about 0.3 e at most, in perchlorates, where our DFT code's match a calculation with all the electrons."}, "notes": ["A Bader charge is not an oxidation state: in a salt it's usually smaller, and in an alloy it also counts how the atoms share the space.", "Our own script averages the atoms' charges, and gives any maximum of the density on a bond between two like atoms of a non-metal or metalloid to those atoms.", "Electrons between the atoms, as in an electride, count as an atom's unless the density has a maximum there."], "structure": {"cell": {"a": 4.378, "c": 6.984}, "sites": [["Ca", "1a", 0, 0, 0], ["Ag", "1b", 0, 0, 0.5], ["Ga", "2d", "1/3", "2/3", 0.2489], ["Al", "2d", "1/3", "2/3", 0.6875]], "relaxed_in": "r²SCAN", "starting_structure": "a calculated one from the Alexandria database"}, "values": {"mean_charges_e": {"Ca": 1.34, "Ag": -0.61, "Ga": -1.43, "Al": 1.06}, "mean_basin_volumes_Å3": {"Ca": 14.0, "Ag": 21.4, "Ga": 27.2, "Al": 13.0}}, "ground_state": {"method": "r²SCAN", "program": "our DFT code", "energy_above_hull_meV_per_atom": 124, "magnetic_order": "none"}, "run_times": {"this_property": ["Our DFT code, r²SCAN single point with Bader charges (6 atoms, 847 k-points): 17 s on 4 vCPUs (AMD EPYC)."]}}